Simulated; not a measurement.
{"film": "amorphous In–Ga–Zn oxide (In:Ga:Zn = 1:3:6)", "defect": "an oxygen vacancy", "method": "Plane-wave PAW DFT in VASP 6.6.1, with the potentials In_d, Ga_d_GW, Zn, O and H, at 450 eV, in a periodic amorphous cell of about 72 metal atoms, made self-consistent at the one k-point (¼, ¼, ¼). Each run begins with a rough one in PBEsol, which in a charged cell gives a BRMIX warning, as it starts from neutral atoms. Every run is a single point at a structure that r²SCAN relaxed in our DFT code, in a cell that a learned potential had quenched. A defect's structure is a minimum from a search about one site. It needn't be the lowest there, nor its charge the stable one. The cell has one defect for about 100 O, and a uniform background cancels any charge. Its O are matched to the perfect film's by the least movement, which also names any vacant site, and a distance from the defect is from the nearest of that site and its H. r²SCAN and LAK are meta-GGAs, and HSE06 is a screened hybrid. A hyperfine coupling, as ESR or ENDOR sees it, is between the cell's one unpaired electron and a nucleus, with the atoms at rest, scalar relativity and no spin–orbit coupling. It has an isotropic (Fermi contact) part and a dipolar one, and its principal values include both. The core's polarisation is included for O, and left out for the metals. The nuclear g-factors are 5.586 for ¹H, −0.758 for ¹⁷O, 1.231 for ¹¹⁵In, 1.344 for ⁶⁹Ga and 0.350 for ⁶⁷Zn, from PySCF's table. An atom's spin is that within its own sphere, so the atoms' spins add up to less than one, and H's small sphere holds only about 37% of a neutral H atom's. The spread is the share of the atoms over which the spin lies, by the participation ratio of their spins' sizes. The pattern's standard deviation is that in field of all the ESR lines together, resolved splittings included, from the couplings of all the cell's In, Ga and H, taken as those isotopes, over all directions, at a g of 2 and in a much greater field. It isn't one line's width, and where one nucleus gives most of it, ESR may see separate lines. In, Ga and Zn count as bonded to O within 2.65, 2.35 and 2.5 Å, and to H within 2.45, 2.2 and 2.25, and H to O within 1.3.", "film's_making": "The film is modelled by 8 cubic, periodic and stoichiometric cells of 154 atoms, with no surface and no hydrogen of their own. A learned potential cooled each from a melt, at 10 K/ps from 1,900 to 700 K, at no pressure. r²SCAN relaxed the cells to zero pressure, though a cube keeps a shear stress of about 1 GPa, and aged them: it put a vacancy (neutral, and +2) or a proton at each O, or a hydride beside each metal atom, relaxed, undid that and relaxed again, and kept any form that was over 0.04 eV lower with no O–O or metal–metal bond. A wider search can still find lower ones. A sputtered or ALD film isn't made so, and its structure may differ.", "known_errors": "Such a form is almost never the stable one, and many sites have none. Of about 2,100, 99% lay over the mean of the two neighbouring charges in HSE06, and a neutral H atom by 1.7 to 3.2 eV. In eight small radicals in r²SCAN, each element's largest principal values were on average within 3% of those of PySCF with all electrons. In another, whose spin lies in a p orbital of O, r²SCAN's isotropic part there was 50% too large, and HSE06's 4%. At a Zn with spin in its d shell, the core's term that is left out can exceed the isotropic coupling. In six defects' cells in r²SCAN, four k-points moved the largest isotropic coupling by at most 3%, though in three the gap closed, so a larger cell, which wasn't tried, might not hold the electron so. LAK's and HSE06's values are at r²SCAN's structure, and would differ at their own. No second code has repeated a film.", "lab_check": "Against the largest principal values at ten nuclei, of interstitial Zn in ZnSe, H in CaF₂, muonium in MgO and the radicals ZnH, GaO and InO, HSE06's median miss was 5%, with eight within 30%, which passes our bars of 15% and three quarters. r²SCAN's was 5%, and LAK's 6%. But the only Ga and In among them, in GaO and InO, were 46 and 68% too small in HSE06, 30 and 44% in r²SCAN, and 10 and 12% in LAK. We found no measured coupling of a vacancy, or in a film.", "series": "Hyperfine couplings: oxygen vacancies in amorphous In–Ga–Zn oxide (In:Ga:Zn = 1:3:6)", "cell": {"name": "cell 8, site 103", "atoms_with_no_defect": "In7 Ga21 Zn42 O84", "side_Å": 12.48, "film's_density_g/cm³": 5.44}, "charge": "+1", "metals_about_the_vacant_site_in_the_perfect_film": "Ga2Zn", "about_this_form": ["A wider search in r²SCAN has since found a lower form at this site and charge."], "electrons": "one more than O²⁻, OH⁻, H⁻ and H₂ need", "energy_over_the_mean_of_the_two_neighbouring_charges'_forms_in_HSE06_in_dft,_which_is_positive_if_this_form_is_never_the_stable_one_eV": 1.0, "spin's_spread": {"r²SCAN": 0.061, "LAK": 0.061, "HSE06": 0.052}, "atom_with_the_most_spin_in_its_sphere": {"r²SCAN": "Ga 19", "LAK": "Ga 19", "HSE06": "Ga 19"}, "nuclei,_which_are_any_H_and_the_atoms_with_the_most_spin_or_contact_density": [{"nucleus": "⁶⁹Ga of atom 19", "neighbours": "O at 1.81, 1.84 and 1.90 Å; nearest metal Ga at 2.73 Å", "from_the_defect_Å": 1.64, "in_the_perfect_film": "O at 1.82, 1.84, 1.84 and 1.89 Å; nearest metal Zn at 2.81 Å", "moved_from_there_Å": 0.26, "spin_in_s,_p_and_d": {"r²SCAN": "0.050 0.088 0.013", "LAK": "0.051 0.088 0.012", "HSE06": "0.054 0.096 0.015"}, "isotropic_coupling_MHz": {"r²SCAN": 919, "LAK": 950, "HSE06": 977}, "principal_values_MHz": {"r²SCAN": [856, 859, 1042], "LAK": [882, 886, 1083], "HSE06": [909, 912, 1110]}}, {"nucleus": "⁶⁹Ga of atom 16", "neighbours": "O at 1.81, 1.81 and 1.81 Å; nearest metal Ga at 2.73 Å", "from_the_defect_Å": 1.76, "in_the_perfect_film": "O at 1.81, 1.82, 1.83 and 1.83 Å; nearest metal Ga at 3.08 Å", "moved_from_there_Å": 0.13, "spin_in_s,_p_and_d": {"r²SCAN": "0.026 0.073 0.016", "LAK": "0.027 0.073 0.015", "HSE06": "0.031 0.081 0.017"}, "isotropic_coupling_MHz": {"r²SCAN": 460, "LAK": 474, "HSE06": 526}, "principal_values_MHz": {"r²SCAN": [407, 409, 566], "LAK": [417, 418, 588], "HSE06": [469, 469, 640]}}, {"nucleus": "¹⁷O of atom 82", "neighbours_(and_how_many_O_each_metal_has)": "Ga at 1.81 Å (3 O), Ga at 2.07 Å (5 O), In at 2.16 Å (5 O), Zn at 2.34 Å (5 O)", "from_the_defect_Å": 3.1, "in_the_perfect_film": "Ga at 1.84 Å (4 O), Ga at 2.04 Å (5 O), In at 2.16 Å (5 O), Zn at 2.40 Å (5 O)", "moved_from_there_Å": 0.06, "spin_in_s,_p_and_d": {"r²SCAN": "0.002 0.068 0.000", "LAK": "0.002 0.068 0.000", "HSE06": "0.002 0.067 0.000"}, "isotropic_coupling_MHz": {"r²SCAN": -15.9, "HSE06": -15.1}, "principal_values_MHz": {"r²SCAN": [-2.0, -2.4, -43.3], "LAK": [-6.4, -7.0, -45.5], "HSE06": [-1.3, -1.6, -42.5]}}, {"nucleus": "¹⁷O of atom 120", "neighbours_(and_how_many_O_each_metal_has)": "Ga at 1.81 Å (3 O), Ga at 1.86 Å (5 O), Zn at 2.00 Å (4 O)", "from_the_defect_Å": 3.15, "in_the_perfect_film": "Ga at 1.81 Å (4 O), Ga at 1.85 Å (5 O), Zn at 1.98 Å (4 O)", "moved_from_there_Å": 0.06, "spin_in_s,_p_and_d": {"r²SCAN": "0.002 0.063 0.000", "LAK": "0.002 0.063 0.000", "HSE06": "0.002 0.061 0.000"}, "isotropic_coupling_MHz": {"r²SCAN": -16.0, "HSE06": -15.6}, "principal_values_MHz": {"r²SCAN": [-3.2, -3.3, -41.4], "LAK": [-7.9, -8.4, -43.9], "HSE06": [-3.1, -3.4, -40.2]}}, {"nucleus": "⁶⁷Zn of atom 67", "neighbours": "O at 1.88, 1.92, 2.00 and 2.00 Å; nearest metal Ga at 2.81 Å", "from_the_defect_Å": 4.59, "in_the_perfect_film": "O at 1.87, 1.94, 1.95 and 1.99 Å; nearest metal Ga at 2.80 Å", "moved_from_there_Å": 0.13, "spin_in_s,_p_and_d": {"r²SCAN": "0.001 0.003 0.003", "LAK": "0.001 0.003 0.003", "HSE06": "0.001 0.002 0.002"}, "isotropic_coupling_MHz": {"r²SCAN": 5.6, "LAK": 5.9, "HSE06": 4.8}, "principal_values_MHz": {"r²SCAN": [4.6, 4.9, 7.2], "LAK": [5.0, 5.2, 7.6], "HSE06": [4.1, 4.2, 6.1]}}, {"nucleus": "⁶⁹Ga of atom 24", "neighbours": "O at 1.86, 1.88, 1.92, 1.95 and 2.07 Å; nearest metal Zn at 2.79 Å", "from_the_defect_Å": 4.07, "in_the_perfect_film": "O at 1.85, 1.88, 1.92, 2.00 and 2.04 Å; nearest metal Zn at 2.79 Å", "moved_from_there_Å": 0.08, "spin_in_s,_p_and_d": {"r²SCAN": "-0.001 -0.002 0.000", "LAK": "-0.001 -0.002 0.000", "HSE06": "-0.001 -0.001 0.000"}, "isotropic_coupling_MHz": {"r²SCAN": -18.9, "LAK": -22.1, "HSE06": -16.3}, "principal_values_MHz": {"r²SCAN": [-18.5, -19.0, -19.3], "LAK": [-21.6, -22.1, -22.5], "HSE06": [-15.9, -16.3, -16.7]}}], "ESR_pattern's_standard_deviation_mT": {"whole": {"r²SCAN": 41.3, "LAK": 42.7, "HSE06": 44.6}, "without_the_nucleus_that_adds_most": {"r²SCAN": 18.7, "LAK": 19.3, "HSE06": 21.3}}, "run_times": ["r²SCAN single point with spin, and hyperfine couplings, in VASP (153 atoms): 1,625 s on 16 vCPUs (AMD EPYC).", "LAK single point with spin, and hyperfine couplings, in VASP (153 atoms): 1,307 s on 16 vCPUs (Intel Xeon).", "HSE06 single point with spin, and hyperfine couplings, in VASP (153 atoms): 3,053 s on 32 vCPUs (AMD EPYC)."]}